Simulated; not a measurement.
{"formula": "Mg3VIr4", "space_group": "P4/mmm", "property": "altermagnetism and spin splitting", "method": {"name": "r²SCAN", "program": "dft", "known_error": "Its classing of a given order agreed with a second analysis for all 137 antiferromagnets in our tests, so it is as sure as the calculated order and structure."}, "notes": ["The values leave out spin–orbit coupling.", "The remaining notes are on the crystal's structure and ground state.", "r²SCAN can give a metal moments that are too large, or that the real one lacks, and can choose the wrong order."], "caution": "The crystal's structure or ground state is in some doubt; see the notes after the results.", "values": {"is_altermagnet": false, "largest_spin_moment_within_a_sphere_μB": 0.53}, "structure": {"cell": {"a": 3.045, "c": 12.469}, "sites": [["Mg", "1a", 0, 0, 0], ["Mg", "2g", 0, 0, 0.2467], ["V", "1b", 0, 0, 0.5], ["Ir", "2h", 0.5, 0.5, 0.1243], ["Ir", "2h", 0.5, 0.5, 0.3839]], "relaxed_in": "r²SCAN", "starting_structure": "a calculated one from the Alexandria database"}, "ground_state": {"method": "r²SCAN", "program": "dft", "energy_above_hull_meV_per_atom": 74, "magnetic_order": "antiferromagnetic", "kind_of_order_is_decided_in_this_method": false}, "notes_on_the_results": {"notes": ["In the calculated order, spins are parallel out to 12.18 Å, and opposed in all of the V–V pairs at 12.47 Å and in none at 12.55 Å. The real crystal's pattern can be another.", "It isn't an altermagnet, since a translation takes one spin's atoms to the other's, which makes the two spins' bands the same at every k-point. None of the orders that were searched is one.", "The remaining notes are on the crystal's structure and ground state.", "The crystal lies 74 meV per atom above another structure of this formula, one built by analogy with a form of UMg₃Ir₄, in space group P4/mmm too but with its atoms arranged differently.", "The magnetic order is undecided, since the lowest states are too close to rank with confidence."]}}